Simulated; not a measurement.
{"formula": "Y2Co2Zn", "space_group": "C2/c", "property": "electric field gradients and quadrupole couplings", "method": {"name": "r²SCAN", "program": "dft", "known_error": "In our tests on 74 crystals, none a known magnet or with a U, 83 quadrupole couplings lay typically 10% from the measured ones, but small ones can be far off, and in four salts with nearly degenerate d orbitals Fe's Mössbauer splittings were mostly 1.6 to 3 times too large."}, "notes": ["The gradients are for atoms at rest. Vzz is the tensor's principal value of largest size. A coupling is the size of eQVzz/h, for the isotope's tabulated quadrupole moment Q (Stone, IAEA, INDC(NDS)-0833, 2021).", "The gradients are those of the magnetic state, whose order, uneven filling of the orbitals or slight distortion can give a site a gradient or an asymmetry that the structure's symmetry forbids. Where it makes a site's atoms differ, the largest is given. An NQR line leaves out the hyperfine field of that order, which would split it.", "The remaining notes are on the crystal's structure and ground state.", "r²SCAN puts the magnetic metals Cr, Fe and Co too low in energy beside many of their compounds, so one that has been made can seem unstable, most of all where that element is among its competing phases.", "r²SCAN can give a metal moments that are too large, or that the real one lacks, and can choose the wrong order."], "caution": "Some of these results are doubtful; see the notes after them.", "values": {"sites": {"Y": {"Vzz_1e21_V_per_m2": 5.79, "asymmetry": 0.85}, "Co": {"Vzz_1e21_V_per_m2": -1.34, "asymmetry": 0.03, "Vzz_axis": "at 82° to its shortest bond (to Co)", "isotope": "59Co", "quadrupole_coupling_size_MHz": 13.6, "highest_NQR_line_MHz": 2.91}, "Zn": {"Vzz_1e21_V_per_m2": 2.96, "asymmetry": 0.93, "isotope": "67Zn", "quadrupole_coupling_size_MHz": 8.74, "highest_NQR_line_MHz": 2.34}}}, "structure": {"cell": {"a": 9.495, "b": 5.38, "c": 7.509, "beta": 103.94}, "sites": [["Y", "8f", 0.1461, 0.1476, 0.1453], ["Co", "8f", 0.1478, 0.3481, 0.5056], ["Zn", "4e", 0, 0.628, 0.25]], "relaxed_in": "r²SCAN", "starting_structure": "a calculated one from the Alexandria database"}, "ground_state": {"method": "r²SCAN", "program": "dft", "energy_above_hull_meV_per_atom": 86, "magnetic_order": "antiferromagnetic"}, "notes_on_the_results": {"notes": ["Among the atoms of Co, Vzz lies along 2 different directions.", "By Löwdin's projections, Co's d orbitals hold 7.96 electrons, and dxy + dx²−y² − (dxz + dyz)/2 − dz² is −0.18, with z along the axis of Vzz. These counts move charge from anions to cations, so they compare only between sites with like neighbours, and to about 0.03 electron. A positive imbalance makes Vzz more positive, but uneven p orbitals, which aren't counted, often outweigh it.", "At Y and Zn, a coarser mesh of k-points may change the gradient by up to a quarter, or by 0.04 × 10²¹ V/m² where it is small.", "Where the asymmetry is near 1, Vzz's sign and axis say little.", "The remaining notes are on the crystal's structure and ground state.", "Another structure of this formula, one from Alexandria in space group Immm, lies 31 meV per atom below the crystal."]}, "run_times": {"this_property": ["r²SCAN single point with electric field gradients, 2 runs (10 atoms, spin-polarised): 4.5 min (1,152 k-points) and 7.7 min (2,250 k-points) on 16 vCPUs (AMD EPYC).", "r²SCAN single point (10 atoms, 480 k-points, spin-polarised): 2.2 min on 16 vCPUs (AMD EPYC).", "Together these used 3.8 vCPU-hours."]}}